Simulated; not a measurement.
{"formula": "In2TaNb2S6", "space_group": "R32", "property": "one free layer's structure and bands, and the energy to peel it off the crystal", "method": {"name": "r²SCAN+rVV10", "program": "dft", "known_error": "In our tests its exfoliation energies lay within the wide scatter of measurements for three crystals and 35% under the one measurement for a fourth, and of gapless layers only graphene has been compared, whose work function it put 0.3 eV too low."}, "notes": ["The layer's values leave out spin–orbit coupling.", "The layer was relaxed with about 14 Å of vacuum between its images, keeping its symmetry, and wasn't tested for distortions or unstable vibrations. Its cell is converged to about 0.3% by its stress, with any steps made between relaxations in fixed cells.", "The space group and the ground state are the bulk crystal's, as are the sizes of the errors in the later notes, though their warnings about the method hold for the layer too."], "caution": "Some of these results are doubtful; see the notes after them.", "structure": {"free_layer": {"layer_group_in_its_standard_setting": "p-62m", "cell": {"a": 5.795, "b": 5.795, "gamma": 120.0}, "columns": ["element", "x", "y", "height_Å"], "atoms": [["In", 0.0, 0.0, -3.557], ["In", 0.0, 0.0, 3.557], ["Ta", 0.0, 0.0, 0.0], ["Nb", 0.3333, 0.6667, 0.0], ["Nb", 0.6667, 0.3333, 0.0], ["S", 0.0, 0.3337, -1.554], ["S", 0.3337, 0.0, -1.554], ["S", 0.6663, 0.6663, -1.554], ["S", 0.0, 0.3337, 1.554], ["S", 0.3337, 0.0, 1.554], ["S", 0.6663, 0.6663, 1.554]], "relaxed_in": "r²SCAN+rVV10"}, "bulk_crystal": {"cell": {"a": 5.795, "c": 24.474}, "sites": [["In", "6c", 0, 0, 0.1493], ["Ta", "3a", 0, 0, 0], ["Nb", "6c", 0, 0, 0.3331], ["S", "18f", 0.0011, 0.3336, 0.0635]], "relaxed_in": "r²SCAN+rVV10", "starting_structure": "a calculated one, made by putting other elements into a structure from the Materials Project or the Crystallography Open Database and relaxing it with the learned potential PET-OMat"}}, "values": {"exfoliation_energy_meV_per_Å2": 26.7, "exfoliation_energy_meV_per_atom": 71, "layer_band_gap_eV": 0.0, "layer_states_at_fermi_level_per_eV_per_atom": 0.24, "layer_work_function_eV": 4.23, "layer_magnetic_order": "none", "layer_thickness_between_outermost_nuclei_Å": 7.11, "layer_strain_when_freed_percent": 0.0, "layer_spacing_in_the_crystal_Å": 8.16, "shortest_contact_between_layers_Å": 3.45}, "ground_state": {"method": "r²SCAN+rVV10", "program": "dft", "energy_above_hull_meV_per_atom": 16, "magnetic_order": "none"}, "notes_on_the_results": {"notes": ["The shortest contact between the crystal's layers is In–In, which may be partly a chemical bond, unlike those in the van der Waals crystals of our tests."]}, "run_times": {"this_property": ["r²SCAN+rVV10 single point, 4 runs (11 atoms): from 13 s (100 k-points, spin-polarised, cell with vacuum) to 35 s (800 k-points) on 16 vCPUs (AMD EPYC), summing to 90 s.", "r²SCAN+rVV10 single point, 2 runs (11 atoms, 100 k-points, cell with vacuum): 18 to 22 s each on 4 vCPUs (AMD EPYC).", "r²SCAN+rVV10 relaxation in a fixed cell, 2 runs (11 atoms, 100 k-points, cell with vacuum, 5 steps): 13 to 17 s each on 16 vCPUs (AMD EPYC).", "r²SCAN+rVV10 single point with band energies (11 atoms, 100 k-points, bands at 57 k-points, cell with vacuum): 18 s on 16 vCPUs (AMD EPYC).", "Together these used 39 vCPU-minutes."]}}